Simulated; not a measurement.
{"formula": "Ca3Au2Sn4", "space_group": "C2/m", "property": "relaxed structure and formation energy", "method": {"name": "r²SCAN", "program": "dft", "known_error": "On alloys and other crystals with few anions or none in our tests, it missed measured formation enthalpies by 0.05 eV per atom and volumes by 1.5% on average. Its competing phases and elements may have used any of our builds. Put on one zero, their energies agreed within 0.13 meV per atom in nine of ten, but about one magnetic run in fifty ended in another state."}, "notes": ["A learned potential took the relaxation's first steps, and DFT finished it. No distortion of lower symmetry was looked for, except any that an order of spins or orbitals brings, so the crystal may be unstable against one.", "The values with spin–orbit coupling rest on a further run, with no atom moved. All the others leave it out.", "The hull is built from a list of measured and predicted phases of these elements, in the same method. Most of those were relaxed by a learned potential and then loosely by DFT, which in a few left the potential's cell as it was.", "In our tests the cohesive energies of 22 transition metals missed by 0.4 eV per atom on average, and a compound carries its elements' errors in proportion.", "The states at the Fermi level are averaged over about 0.1 eV.", "A label such as Ca1 counts that element's sites, in the structure's order.", "The formation energy is relative to fcc Ca, fcc Au and grey Sn.", "Our list of phases has no other structure of this formula, so none was compared.", "r²SCAN puts grey tin, the reference for Sn, about 0.1 eV per atom too far below white tin, the metal (against the real difference in Mehl et al., arXiv:2010.07168). So a metal's formation energy can be about 0.1 eV too high for each Sn atom, as our fit to measured intermetallics also finds, with a wide scatter. That changes its energy above the hull only where elemental Sn is a competing phase."], "values": {"formation_energy_eV_per_atom": -0.632, "energy_above_hull_meV_per_atom": 86, "cohesive_energy_eV_per_atom": 3.54, "band_gap_eV": 0.0, "states_at_fermi_level_per_eV_per_atom": 0.39, "unenhanced_sommerfeld_coefficient_mJ_per_K2_per_mol_of_atoms": 0.91, "density_g_per_cm3": 7.18, "volume_Å3_per_atom": 25.4, "magnetic_order": "none", "formation_energy_with_spin_orbit_eV_per_atom": -0.639, "band_gap_with_spin_orbit_eV": 0.0, "states_at_fermi_level_with_spin_orbit_per_eV_per_atom": 0.38, "dimensions_of_bonding": 3, "is_polar": false, "nearest_neighbours_Å": {"Au–Sn": 2.75, "Ca–Au": 3.11, "Ca–Sn": 3.12}, "neighbours": {"Ca1": "8 Sn (2 at 3.12, 4 at 3.40 and 2 at 3.42 Å), 4 Au at 3.32 Å and 2 Ca at 3.78 Å", "Ca2": "4 Au (1 at 3.11, 2 at 3.39 and 1 at 3.48 Å), 8 Sn at 3.33 to 3.79 Å and 2 Ca at 3.78 and 3.84 Å", "Au": "3 Sn (1 at 2.75 and 2 at 2.76 Å) and 6 Ca at 3.11 to 3.48 Å", "Sn1": "2 Au at 2.76 Å, 2 Sn at 2.91 and 3.23 Å and 6 Ca at 3.12 to 3.50 Å", "Sn2": "1 Au at 2.75 Å, 3 Sn (2 at 2.95 and 1 at 3.23 Å) and 6 Ca at 3.37 to 3.79 Å [1 more Au at 3.75 Å]"}, "lowest_mixture_of_other_formulas": [{"formula": "CaAuSn", "space_group": "Pnma", "share_of_atoms": 0.667, "formation_energy_eV_per_atom": -0.802, "structure_is_from": "the Materials Project"}, {"formula": "CaSn2", "space_group": "R-3m", "share_of_atoms": 0.333, "formation_energy_eV_per_atom": -0.548, "structure_is_by_analogy": true}], "energy_above_that_mixture_meV_per_atom": 86}, "structure": {"cell": {"a": 11.304, "b": 4.852, "c": 9.102, "beta": 113.66}, "sites": [["Ca", "2a", 0, 0, 0], ["Ca", "4i", 0.3205, 0, 0.3588], ["Au", "4i", 0.4065, 0, 0.7288], ["Sn", "4i", 0.0202, 0, 0.3517], ["Sn", "4i", 0.2714, 0, 0.9214]], "relaxed_in": "r²SCAN", "before_relaxation": {"source": "a calculated one from the Alexandria database", "space_group": "C2/m", "cell": {"a": 11.513, "b": 4.821, "c": 9.394, "beta": 116.35}, "sites": [["Ca", "2a", 0, 0, 0], ["Ca", "4i", 0.3166, 0, 0.3644], ["Au", "4i", 0.4059, 0, 0.7293], ["Sn", "4i", 0.0164, 0, 0.3513], ["Sn", "4i", 0.2741, 0, 0.9192]]}}, "notes_on_the_results": {"notes": ["No moments survive from a start with parallel spins."]}, "run_times": {"relaxation_and_ground_state": ["The learned potential PET-MAD, first guess at the structure, which DFT may not use (9 atoms): 14 s on 4 vCPUs (AMD EPYC).", "r²SCAN single point, 2 runs (9 atoms): 12 s (144 k-points, light settings) and 18 s (50 k-points, spin-polarised) on 4 vCPUs.", "r²SCAN single point, 2 runs (9 atoms): 9 s (144 k-points, spin-polarised, light settings) and 12 s (432 k-points) on 16 vCPUs (AMD EPYC).", "r²SCAN relaxation, 2 runs (9 atoms): 14 s (192 k-points, 7 steps) and 40 s (432 k-points, 8 steps) on 16 vCPUs.", "r²SCAN single point with band energies (9 atoms, 192 k-points, bands at 298 k-points): 23 s on 16 vCPUs (Intel Xeon).", "r²SCAN single point with density of states (9 atoms, 108 k-points, 864-point k-mesh for the density of states): 8 s on 16 vCPUs (AMD EPYC).", "r²SCAN+SOC single point with density of states (9 atoms, 108 k-points, 864-point k-mesh for the density of states): 37 s on 16 vCPUs (AMD EPYC).", "Together these used 41 vCPU-minutes."]}}